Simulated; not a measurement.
{"formula": "Sc2Mg2Pd", "space_group": "I4/mmm", "property": "plasma frequency and Fermi velocity", "method": {"name": "r²SCAN", "program": "The DFT code and BoltzTraP2 26.3.1", "known_error": "In our tests on 28 metals, its plasma frequencies missed the measured ones by 13% in the median and were mostly too high, most of all in the magnets Fe and FeSn, at 1.7 and 2.6 times the measured."}, "notes": ["BoltzTraP2 interpolated the bands from 1223 irreducible k-points. The sums over the Fermi surface are at 300 K, without spin–orbit coupling. The plasma frequency is Drude's, unscreened. All electrons are taken to have one mean free path λ, which isn't calculated. Correlations that make electrons heavier are left out."], "values": {"plasma_frequency_eV": 4.3, "rms_fermi_velocity_1e5_m_per_s": 5.7, "resistivity_times_mean_free_path_1e-16_ohm_m2": 15.9, "lowest_plasma_frequency_eV": 3.01, "highest_plasma_frequency_eV": 4.81, "resistivity_times_mean_free_path_along_best_axis_1e-16_ohm_m2": 13.3, "resistivity_times_mean_free_path_along_worst_axis_1e-16_ohm_m2": 26.0}, "structure": {"cell": {"a": 3.321, "c": 19.149}, "sites": [["Sc", "4e", 0, 0, 0.4171], ["Mg", "4e", 0, 0, 0.1985], ["Pd", "2a", 0, 0, 0]], "relaxed_in": "r²SCAN", "starting_structure": "a calculated one from the Alexandria database"}, "ground_state": {"method": "r²SCAN", "program": "dft", "energy_above_hull_meV_per_atom": 23, "magnetic_order": "none"}, "notes_on_the_results": {"notes": ["The plasma frequency is 4.81 eV in the ab plane and 3.01 along c, with a root mean square of 4.30. On their own k-mesh, these sums have 0.46 states per eV and atom at the Fermi level.", "The resistivity times λ is 13.3 × 10⁻¹⁶ Ω m² in the ab plane and 26.0 along c, with a harmonic mean of 15.9."]}, "run_times": {"this_property": ["r²SCAN single point with band energies, 5 runs (5 atoms, 400 k-points): from 13 s (bands at 72 k-points) to 23 s (bands at 320 k-points) on 4 vCPUs (AMD EPYC), summing to 88 s.", "r²SCAN single point with band energies, 2 runs (5 atoms, 400 k-points): 10 s (bands at 456 k-points) and 26 s (bands at 1,223 k-points) on 16 vCPUs.", "BoltzTraP2, band interpolation and Boltzmann transport, 4 runs (5 atoms, 4 bands): from 7 s (72 irreducible k-points) to 20 s (1,223 irreducible k-points) on 4 vCPUs (Intel Xeon), summing to 44 s.", "Together these used 18 vCPU-minutes."]}}